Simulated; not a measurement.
{"formula": "SiSe2", "space_group": "I-42d", "property": "point defect", "of": {"defect": "interstitial Se"}, "method": {"name": "r²SCAN+rVV10 supercell at one k-point, searched from several starting structures in PBEsol, corrected for its size, and set against HSE06's band edges", "program": "VASP 6.6.1, with our DFT code for the band edges and the permittivity, and pydefect 0.10.1 for the correction"}, "notes": ["Charges from +4 to −2 were calculated, in a supercell of 48 atoms whose images lie 11.6 Å apart. There, at one mean-value k-point, away from Γ, VASP relaxed 27 defect structures with PBEsol, and then, with r²SCAN+rVV10, the best at each charge that the defect held. A relaxation stops, often at its first step in the second functional, once it is predicted to gain under 4 meV more in the first or 8 meV in the second, and that gain is counted. One that runs out of steps may have up to 50 meV left. The size correction (after Kumagai and Oba) uses a static permittivity of 7.8 to 8.6 by axis.", "The remaining notes are on the crystal's structure and ground state.", "The gap in r²SCAN+rVV10 is typically 20 to 30% too narrow, by our tests."], "caution": "Some of these results are doubtful; see the notes after them.", "structure": {"cell": {"a": 5.784, "c": 9.17}, "sites": [["Si", "4a", 0, 0, 0], ["Se", "8d", 0.2334, 0.25, 0.125]], "relaxed_in": "r²SCAN+rVV10", "starting_structure": "a calculated one from the Alexandria database"}, "values": {"host_band_gap_eV": 3.27, "stable_charges": [2, 1, 0, -2], "further_charges_may_be_stable": true, "transition_levels": [{"charges": "+2/+1", "above_valence_band_eV": 0.28, "below_conduction_band_eV": 2.99}, {"charges": "+1/0", "above_valence_band_eV": 0.39, "below_conduction_band_eV": 2.88}, {"charges": "0/-2", "above_valence_band_eV": 2.96, "below_conduction_band_eV": 0.31}], "formation_energy_with_fermi_level_at_valence_band_top_eV": {"+3": 0.95, "+2": 0.58, "+1": 0.86, "0": 1.25, "-1": 4.23, "-2": 7.18}, "formation_energy_with_fermi_level_in_mid_gap_eV": 1.25, "growth_for_these_energies": {"favours_the_defect": "most", "chemical_potentials_from_elements_at_0_K_eV": {"Se": 0.0}, "in_equilibrium_with": ["elemental Se"]}, "opposite_growth": {"chemical_potentials_from_elements_at_0_K_eV": {"Se": -0.75}, "in_equilibrium_with": ["elemental Si"], "adds_to_formation_energy_eV": 0.75}, "unpaired_electrons": {"+2": 0, "+1": 1, "0": 0, "-2": 0}, "capture_of_a_carrier": {"charge_before": 1, "captures": "electron", "zero_phonon_line_eV": 2.88, "relaxation_energy_eV": 0.29, "mean_phonon_energy_meV": 29, "huang_rhys_factor": 10.1, "classical_barrier_to_nonradiative_capture_eV": 5.74, "emission_peak_if_radiative_eV": 2.59, "emission_width_at_300_K_eV": 0.3}}, "ground_state": {"method": "r²SCAN+rVV10", "program": "our DFT code", "energy_above_hull_meV_per_atom": 0, "magnetic_order": "none"}, "notes_on_the_results": {"notes": ["Aligned by the mean electrostatic potential, HSE06's valence-band top lies 0.31 eV below r²SCAN+rVV10's, and its conduction-band bottom 0.23 eV above r²SCAN+rVV10's, whose gap is 2.74 eV with the supercell's settings. Unless it is said below, a deep level stays put while those edges move, so its depth changes by that edge's shift.", "The level (0/−2) takes more than one electron at once, but there the charge −1 lies 0.01 eV higher, so near that a negative U isn't shown.", "At a charge of −2, it has 2 Si at 2.32 Å, and one Se atom has moved 1.5 Å away from it. At a charge of 0, it has 1 Si at 2.29 Å and 1 Se at 2.37 Å, and one Se atom has moved 1.2 Å away from it. At a charge of +1, with one unpaired electron and 64% of the atoms' spin on four Se, it has 1 Si at 2.32 Å and 1 Se at 2.35 Å, and one Se atom has moved 1.2 Å away from it. At a charge of +2, it has 3 Se at 2.38 to 2.67 Å.", "At a charge of +1 the defect can capture an electron from the conduction-band bottom, which frees 2.88 eV. The atoms then move, by 3.8 amu^½ Å in mass-weighted distance, and give 0.29 eV to phonons, so the emission peaks at 2.59 eV. Of that relaxation, 0.06 eV is the correction for the cell's size, mostly for the ions' polarisation beyond it. The motion and its forces are only those within the cell. By the forces that set off that motion, the phonons' mean energy is 29 meV, and so the Huang–Rhys factor is 10. That makes the band 0.22 eV wide at half its height in the cold, and 0.30 eV at 300 K. The two states' parabolas cross 5.7 eV up, which is the classical barrier to capture without light. Any error in HSE06's gap passes into these energies. Stiff modes rule the phonons' mean energy, so the Huang–Rhys factor is a lower bound. In our tests in GaN, this method's emission peaks were 0.15 to 0.9 eV too low.", "That near the valence-band top, and at so high a charge, (+2/+1) may not lie in the gap at all, given the error of the correction for the cell's size.", "With the Fermi level at the valence-band top, the formation energy is 1.82 eV at a charge of +4. By these runs that charge is never stable, and in a larger cell the defect may not keep it.", "At a charge of +3, where it isn't stable, the last carriers may be the band's own, which only so small a cell holds near the defect. The size correction reaches 2.2 eV, so the energy at a charge of +3 is less sure. The level (+2/+1) lies inside r²SCAN's own valence band, and would leave the gap if it moved with that edge to HSE06's. The charge +1 is stable by only 0.05 eV, which is within this method's error, so it may not be stable at all. Each charge's spin was chosen at a k-point that splits degenerate levels, and in PBEsol unless another came close there, so a higher one may be the true one. Only the nearest neighbours are listed, so longer bonds may be left out. HSE06 often makes so wide a gap too narrow, by a few tenths of an eV or, in the widest, by over 2 eV, so levels may lie further from one edge or both than is given, and one just inside the true gap may be missed. The edges' error also passes into the formation energies of charged states, and of those with a shallow or localised carrier.", "Another form of this crystal is 4 meV per atom lower, so this one may be unstable to a distortion that this supercell can't hold."], "on_the_method": {"known_error": "This sort of defect wasn't checked systematically, but donors' levels deeper than 0.1 eV were 0.4 eV from measured ones on average, and anion vacancies' 0.6 eV; formation energies were 0.5 eV off for Schottky and Frenkel pairs, nearly all in halides, and a like calculation of neutral oxygen vacancies was 0.8 eV off."}}, "run_times": {"this_property": ["Our DFT code, r²SCAN single point, 2 runs (6 atoms): 6 s (75 k-points) and 8 s (245 k-points) on 4 vCPUs (AMD EPYC).", "Our DFT code, r²SCAN single point with band energies, 3 runs (6 atoms, 75 k-points): from 7 s (bands at 17 k-points) to 12 s (bands at 60 k-points) on 4 vCPUs (AMD EPYC), summing to 27 s.", "Our DFT code, HSE06 single point with band energies (6 atoms, 75 k-points, bands at 4 k-points): 46 s on 16 vCPUs (Intel Xeon).", "Our DFT code, r²SCAN single point with band energies (6 atoms, 5×5×5 k-mesh, bands at 4 k-points): 12 s on 4 vCPUs (Intel Xeon).", "Our DFT code, r²SCAN DFPT Γ-point phonons, permittivity and Born charges with their ground state (6 atoms, 5×5×5 k-mesh, further k-points of its own for the field's response): 9 s on 16 vCPUs (AMD EPYC).", "pydefect, finite-size charge corrections, 35 runs: 2 to 4 s each on 4 vCPUs (AMD EPYC), summing to 84 s.", "Its runs, timed or not, include those on the perfect crystal, and any on an element, but not those behind its hull of competing phases."]}}